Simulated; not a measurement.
{"material": "amorphous Si₅₆Ta₂₉Sc₁₅ oxide", "family": "silicate, aluminate and oxynitride glasses", "design": {"Al": 0, "Mg": 0, "Sr": 0, "La": 0, "Y": 0, "Sc": 15, "Ta": 29, "Ti": 0, "nitrogen": 0}, "nominal_atomic_percent": {"Si": 18.24, "Ta": 9.45, "Sc": 4.89, "O": 67.43}, "method": "A learned potential (a NEP fitted to r²SCAN) cooled 16 melts of about 401 atoms from 3761 K at 7 K/ps in LAMMPS. Anions were kept from pairing in the melts, and any percentage of N in the name is of the anions. The densities and neighbours are the potential's, at 300 K, over the 16 that stayed amorphous. The mean coordination counts the anions around a cation, which lie within 2.75 Å of Sc, 2.1 Å of Si and 2.6 Å of Ta. The neighbours are counted in the same way. The rest are means over small cells, which the potential quenched faster. r²SCAN in the DFT code relaxed the atoms without spin, in a cell whose volume the potential had set, and HSE06 was run on the result. A gap lies between a cell's highest filled and lowest empty levels at Γ, so tail and defect states count. The formation energy is from the elements' crystals and O₂ and N₂ molecules, with no correction. The quench is many orders of magnitude faster than any real melt's, and the glass has no hydrogen or pores, so a deposited film may be denser or lighter. This composition may crystallise or unmix when it is really melted.", "check_against_measurements": {"summary": "This method's density was compared with 56 measurements on bulk silicate, aluminate and oxynitride glasses, of which 23 were new after the potential's last refit. It was 4% low on average and 11% low at worst, in the only glass with Ta, and a change between two glasses was off by 3.7% (root mean square). Only one glass had Ti, and every one with nitrogen also had Mg, Sr, Sc, Y or La. The number density is the same quantity over the known mean mass, so it has the same errors. No deposited film was compared, and nor was any gap, formation energy or coordination number.", "properties": {"density": {"bar": "met", "least_change_taken_as_resolved": "8%"}, "number density": {"bar": "met", "least_change_taken_as_resolved": "8%"}}}, "density_g_per_cm3": {"mean": 3.861, "standard_error": 0.02}, "atoms_per_nm3": {"mean": 66.037, "standard_error": 0.334}, "mean_coordination": {"mean": 4.573, "standard_error": 0.011}, "formation_energy_ev_per_atom": {"mean": -3.012, "standard_error": 0.004}, "r2scan_gap_ev": {"mean": 3.995, "standard_error": 0.103}, "hse06_gap_ev": {"mean": 5.128, "standard_error": 0.114}, "each_glass_density_g_per_cm3": [3.782, 3.856, 4.027, 3.855, 3.824, 3.929, 3.825, 3.895, 3.793, 3.783, 3.75, 3.996, 3.792, 3.884, 3.858, 3.921], "neighbours": {"Sc": {"O": {"number": 5.379, "distance_angstrom": 2.134}}, "Si": {"O": {"number": 4.003, "distance_angstrom": 1.627}}, "Ta": {"O": {"number": 5.256, "distance_angstrom": 1.963}}}, "small_cells": {"asked": 6, "relaxed": 6, "with_hse06": 6, "whose_relaxation_ended_early": 0, "with_crystalline_order": 0}, "run_times": ["a learned potential's quench at 7 K/ps in LAMMPS, 4 melts to a run, 4 runs (396 to 402 atoms): 3,865 to 4,631 s each on 4 vCPUs (AMD EPYC).", "a learned potential's quench of 6 small cells in LAMMPS (83 atoms): 273 s on 4 vCPUs (AMD EPYC).", "r²SCAN relaxation, 6 runs (83 atoms): 52 to 81 s each on 16 vCPUs (AMD EPYC).", "r²SCAN single point, 6 runs (83 atoms): 6 to 9 s each on 16 vCPUs (AMD EPYC).", "HSE06 single point, 6 runs (83 atoms): 16 to 29 s each on 16 vCPUs (AMD EPYC)."]}